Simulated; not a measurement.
{"formula": "MnPdCu2", "space_group": "P4/mmm", "property": "relaxed structure and formation energy", "method": {"name": "r²SCAN", "program": "dft", "known_error": "On magnetic metals in our tests, it missed measured formation enthalpies by 0.08 eV per atom and volumes by 2% on average. Its competing phases and elements may have used any of our builds. Put on one zero, their energies agreed within 0.13 meV per atom in nine of ten, but about one magnetic run in fifty ended in another state."}, "notes": ["A learned potential took the relaxation's first steps, and DFT finished it. No distortion of lower symmetry was looked for, except any that an order of spins or orbitals brings, so the crystal may be unstable against one.", "The hull is built from a list of measured and predicted phases of these elements, in the same method. Most of those were relaxed by a learned potential and then loosely by DFT, which in a few left the potential's cell as it was.", "In our tests the cohesive energies of 22 transition metals missed by 0.4 eV per atom on average, and a compound carries its elements' errors in proportion.", "The states at the Fermi level are averaged over about 0.1 eV.", "The formation energy is relative to antiferromagnetic δ-Mn (lower in r²SCAN than its usual form), fcc Pd (ferromagnetic in r²SCAN, unlike the real metal; the moments lower that metal by about 10 meV per Pd atom) and fcc Cu.", "Our list of phases has no other structure of this formula, so none was compared.", "r²SCAN can give a metal moments that are too large, or that the real one lacks, and can choose the wrong order."], "structure": {"cell": {"a": 3.755, "c": 3.75}, "sites": [["Mn", "1a", 0, 0, 0], ["Pd", "1c", 0.5, 0.5, 0], ["Cu", "2e", 0, 0.5, 0.5]], "relaxed_in": "r²SCAN", "before_relaxation": {"source": "a calculated one from the Open Quantum Materials Database", "space_group": "P4/mmm", "cell": {"a": 3.767, "c": 3.73}, "sites": [["Mn", "1a", 0, 0, 0], ["Pd", "1c", 0.5, 0.5, 0], ["Cu", "2e", 0, 0.5, 0.5]]}}, "values": {"formation_energy_eV_per_atom": -0.215, "energy_above_hull_meV_per_atom": 57, "cohesive_energy_eV_per_atom": 3.99, "band_gap_eV": 0.0, "states_at_fermi_level_per_eV_per_atom": 0.22, "unenhanced_sommerfeld_coefficient_mJ_per_K2_per_mol_of_atoms": 0.51, "density_g_per_cm3": 9.06, "volume_Å3_per_atom": 13.22, "magnetic_order": "ferromagnetic", "kind_of_order_is_decided_in_this_method": true, "net_moment_μB_per_formula_unit": 4.7, "dimensions_of_bonding": 3, "is_polar": false, "nearest_neighbours_Å": {"Mn–Cu": 2.65, "Pd–Cu": 2.65}, "neighbours": {"Mn": "8 Cu at 2.65 Å and 4 Pd at 2.66 Å [cuboctahedron]", "Pd": "8 Cu at 2.65 Å and 4 Mn at 2.66 Å [cuboctahedron]", "Cu": "4 Mn at 2.65 Å, 4 Pd at 2.65 Å and 4 Cu at 2.66 Å [cuboctahedron]"}, "shortest_distances_of_other_pairs_Å": {"Mn–Mn": 3.75, "Pd–Pd": 3.75}, "lowest_mixture_of_other_formulas": [{"formula": "MnPd", "space_group": "P4/mmm", "share_of_atoms": 0.5, "formation_energy_eV_per_atom": -0.544, "structure_is_from": "the Materials Project"}, {"formula": "Cu", "share_of_atoms": 0.5}], "energy_above_that_mixture_meV_per_atom": 57}, "run_times": {"relaxation_and_ground_state": ["The learned potential PET-OMat, first guess at the structure, which DFT may not use (4 atoms): 10 s on 4 vCPUs (AMD EPYC).", "r²SCAN single point, 12 runs (spin-polarised): from 4 s (4 atoms, 180 k-points) to 30 s (16 atoms, 196 k-points, light settings) on 4 vCPUs, summing to 2.2 min.", "r²SCAN single point, 2 runs (spin-polarised): 15 s (8 atoms, 1,944 k-points) and 33 s (16 atoms, 972 k-points) on 16 vCPUs (AMD EPYC).", "r²SCAN relaxation (4 atoms, 686 k-points, spin-polarised, 6 steps): 16 s on 4 vCPUs (Intel Xeon).", "r²SCAN relaxation, 2 runs (spin-polarised, 4 steps): 15 s (4 atoms, 3,888 k-points) and 53 s (16 atoms, 972 k-points) on 16 vCPUs (AMD EPYC).", "r²SCAN single point with band energies (4 atoms, 3,888 k-points, bands at 356 k-points, spin-polarised): 10 s on 16 vCPUs (AMD EPYC).", "Together these used 44 vCPU-minutes."]}}